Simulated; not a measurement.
{"formula": "Sr3SbN", "space_group": "P6_3/mmc", "property": "effective masses", "method": {"name": "r²SCAN+rVV10 without spin–orbit coupling or phonons, as the bare bands' conductivity masses, averaged over each edge's carriers at 300 K", "program": "The DFT code and BoltzTraP2 26.3.1", "known_error": "In our tests against HSE06 with spin–orbit coupling, r²SCAN's mean masses were 8% off for the electrons of 12 semiconductors and 13% off for the holes of nine, which were mostly too light."}, "notes": ["A carrier's mass is the harmonic mean over directions.", "The distance to the next band is the least at one k-point, among the states within 0.1 eV of the edge.", "Spin–orbit coupling on its heavy atoms can change the masses markedly.", "The remaining notes are on the crystal's structure and ground state.", "Without spin–orbit coupling, a narrow gap in r²SCAN+rVV10 of a compound of Sb, Te, Hg or Tl can be too wide as well as too narrow."], "caution": "Some of these results are doubtful; see the notes after them.", "structure": {"cell": {"a": 7.191, "c": 6.295}, "sites": [["Sr", "6h", 0.8439, 0.6878, 0.25], ["Sb", "2c", "1/3", "2/3", 0.25], ["N", "2a", 0, 0, 0]], "relaxed_in": "r²SCAN+rVV10", "starting_structure": "a calculated one from the Alexandria database"}, "values": {"electron_mass_mₑ": 0.46, "electron_masses_by_direction_mₑ": {"in the ab plane": 0.59, "along c": 0.33}, "electron_density_of_states_mass_mₑ": 0.98, "effective_density_of_conduction_states_at_300_K_per_cm3": 2.4e+19, "conduction_bottom_at": "M", "distance_to_the_next_conduction_band_eV": 0.22, "hole_mass_mₑ": 0.29, "hole_masses_by_direction_mₑ": {"in the ab plane": 0.61, "along c": 0.14}, "hole_density_of_states_mass_mₑ": 0.33, "effective_density_of_valence_states_at_300_K_per_cm3": 4.8e+18, "valence_top_at": "Γ", "distance_to_the_next_valence_band_eV": 0.4}, "ground_state": {"method": "r²SCAN+rVV10", "program": "dft", "energy_above_hull_meV_per_atom": 28, "magnetic_order": "none"}, "notes_on_the_results": {"notes": ["HSE06 puts the conduction bottom at Γ, so the electrons' masses may differ from these.", "The remaining notes are on the crystal's structure and ground state.", "The crystal lies 28 meV per atom above another structure of this formula, one from the Materials Project in space group Pm-3m."]}, "run_times": {"this_property": ["r²SCAN+rVV10 single point with band energies (10 atoms, 4×4×4 k-mesh, bands at 28 k-points): 12 s on 4 vCPUs (AMD EPYC).", "r²SCAN+rVV10 single point with band energies, 5 runs (10 atoms, 4×4×4 k-mesh): from 7 s (bands at 49 k-points) to 12 s (bands at 320 k-points) on 16 vCPUs (AMD EPYC), summing to 46 s.", "BoltzTraP2, band interpolation and Boltzmann transport (10 atoms, 8 bands, 281 irreducible k-points): 14 s on 4 vCPUs (AMD EPYC).", "Together these used 14 vCPU-minutes."]}}